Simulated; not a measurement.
{"what": "The least recoil energy that knocks AlF₂ off a surface, as in sputtering and in the ion step of plasma atomic layer etching", "surface": "a rearranged form of amorphous Al₂O₃ with OH, then modified (added HF: 2 in the cell, or 1.8 per nm²)", "kick": "It's given to the group AlF₂, led by its Al, along the outward normal. All its atoms get the same velocity, whereas a real collision usually hits one. Of a recoil of the Al alone, only 42% would be the motion of the group as a whole, so its threshold could be quite different.", "series": "Other records change the material, its ending, the modifier, its coverage, the kicked atoms or the angle.", "method": "Born–Oppenheimer molecular dynamics in plane-wave PAW DFT, with r²SCAN in VASP, a cutoff of 400 eV and no dipole correction. It has Γ alone, Gaussian smearing of 0.08 eV, whose free energy it follows, and the PAW files Al, F, H and O.", "search": "The kicked atoms are given one common velocity, and the rest start still, at 0 K. Velocity Verlet moves them on VASP's forces, with no thermostat and a time step that keeps each move under about 0.1 Å. As bonds stretch, the electrons are solved again from spin-polarised starts, and a lower state is taken. A trial near the threshold then goes back to about where that state became the lower. The energy that it still gains is added to the outward motion of the kicked atoms and their ligands. A trial ends once the leading atom has turned back, or has come clear, with whatever it carries, by 2.5 Å more than the covalent radii's sum and at least 4 Å, or by 0.8 Å less once it's over the whole slab and pulled by under 0.2 eV/Å. One that does neither in 1.6 ps or 700 steps, or that nears the slab's next image, counts as not leaving. One that is clear counts as leaving if it has energy to spare. That is its kinetic energy along the normal, less the binding that remains and the numerical drift of the total energy, of which a hot molecule, or one with atoms that weren't kicked, is charged only its rise's share. The binding comes from the slab and the fragment calculated apart, each neutral and as it stands. Kicks are tried until one that takes it off and one that doesn't lie within 6%. That assumes that a stronger kick never does less, which can fail where the atom runs into others or can take them with it. Where that seemed likely, a weaker kick was tried too.", "limits": "This is one site and one direction, and counts only the first flight. What leaves is taken to be neutral, and the electrons stay in their lowest state that was found. Their total spin is free to change, which a real flight may be too quick for, and would then cost more. There are no vibrations, which would spread the threshold, and no spin–orbit coupling, which would lower it for a heavy open-shell atom. It isn't the ion energy at which sputtering begins, since an ion passes on only part of its energy, and that has to be turned outwards.", "check_against_measurements": "Three thresholds in r²SCAN were checked against electron-beam damage. A threshold's largest part is the energy to free an atom, which was checked by 24 elements' cohesive energies, without zero-point or spin–orbit terms. In r²SCAN those are a mean of 0.36 eV (6%) off, and the differences between elements 0.51 eV (25%), of which 94% have the right sign. The three thresholds meet the marks that were set beforehand, and those differences miss theirs, of 20%. Neither check has a surface of this sort, so it's unchecked.", "slab": "Al₃₆F₂H₁₆O₆₁, over 111 Å². The slab was cut from a glass that the learned potential PET-MAD-S 1.6 quenched from the melt, and that r²SCAN+rVV10 relaxed to zero stress. Its lower part is held, and carries three split water molecules. That potential placed the water, and annealed the slab, and r²SCAN+rVV10 then chose among several forms. This is one patch of 1.1 nm² of one glass, whose sites differ from each other and from other patches'. All that, and any count in its name, describes the surface as it was first made. A further search with nothing added, on learned potentials and then in DFT, found a rearranged form, which is the start here. Its energy against the first, in eV a cell, is -0.96 in r²SCAN+rVV10, -0.97 in RPBE and -1.06 in rev-vdW-DF2. Back bonds broken: 7 Al–O. New ones: 8 Al–O. It has 2 fewer OH and 1 more H₂O. Some H has gone into the slab, down to 3.7 Å under its top cation. A real surface needn't have this form. The modified layer is the lowest, in r²SCAN+rVV10 in our DFT code, of those that learned potentials proposed after 3,744 trial structures. A plasma leaves a layer that is less ordered, and often thicker. Its lattice is r²SCAN+rVV10's, from our DFT code. Its free atoms were relaxed in r²SCAN in VASP, to a largest force of 0.03 eV/Å.", "threshold_in_r²SCAN": {"eV": 18.3, "between_eV": [17.79, 18.77], "found": "as the middle of those two kicks, to within 2.7%", "the_Al_leaves_just_above_it_as": "Al₂F₂O(OH)₂"}, "the_kicked_atoms": {"about": "In r²SCAN, before the kick. Bonds are judged by distance, up to 1.25 times the covalent radii's sum, but none is counted between a compound's cations, and only one for an H on a non-metal. Bader's charges scatter by about 0.1 e between like atoms.", "kicked_mass_Da": 65.0, "depth_of_the_Al_under_the_highest_atom_Å": 1.68, "bonds_to_the_rest_Å": {"Al–O": [1.79, 1.8]}, "bonds_within_the_group_Å": {"Al–F": [1.67, 1.68]}, "Bader_charges_e": {"the_kicked_Al": 2.49, "the_whole_group": 0.77, "mean_of_the_atoms_that_hold_it": {"O": -1.67}}, "the_slab's_gap_on_these_k_points_eV": 4.22}, "frozen_removal_energy": {"about": "The energy to take the kicked atoms far away with every atom frozen, theirs and the slab's, as single points on the r²SCAN structure. The slab and the free atoms are each neutral, and each the lowest that a few starting spins led to. The other methods start from r²SCAN's electronic states, and only rVV10 has long-range dispersion. Nothing relaxes, so it's more than a desorption energy.", "eV": {"r²SCAN": 8.37, "r²SCAN+rVV10": 8.6, "PBEsol": 7.9, "RPBE": 6.97, "HSE06": 8.46}, "the_methods": "agree that it costs energy", "spread_eV": 1.63, "spread_%_of_r²SCAN's": 19.4, "moments_in_r²SCAN_μB": {"free AlF₂": 1, "the slab that is left": 1.0}}, "trials_in_r²SCAN": [{"kick_eV": 12.02, "outcome": "the Al turned back", "after_fs": 216, "steps_calculated": 149, "highest_rise_of_the_group's_centre_Å": 3.85, "drift_of_the_total_energy_%_of_the_kick": 2.7}, {"kick_eV": 15.02, "outcome": "the Al turned back", "after_fs": 209, "steps_calculated": 146, "highest_rise_of_the_group's_centre_Å": 4.47, "drift_of_the_total_energy_%_of_the_kick": 2.2}, {"kick_eV": 17.79, "outcome": "the Al turned back", "after_fs": 204, "steps_calculated": 144, "highest_rise_of_the_group's_centre_Å": 5.06, "drift_of_the_total_energy_%_of_the_kick": 1.8}, {"kick_eV": 18.77, "outcome": "Al₂F₂O(OH)₂ leaves", "after_fs": 340, "steps_calculated": 237, "highest_rise_of_the_group's_centre_Å": 5.72, "binding_that_remains_eV": 0.14, "spare_eV": 0.03, "gained_by_changes_of_spin_state_eV": 0.01, "drift_of_the_total_energy_%_of_the_kick": 3.9}], "the_slowest_flight_that_left": {"about": "In r²SCAN, after the kick of 18.77 eV. The rise, the kinetic energy and the pull are along the normal, for the centre of mass of the kicked atoms with any ligands that hung on them, less any that have broken away. Their moment is that within the PAW spheres, which hold only part of it.", "columns": ["fs", "rise_Å", "kinetic_energy_eV", "the_cell's_potential_energy_eV", "pull_back_eV_per_Å", "moment_μB"], "rows": [[7.25, 0.53, 17.44, 1.28, 4.06, 0.0], [14.61, 1.05, 15.13, 3.23, 4.77, 0.0], [22.21, 1.54, 12.82, 5.04, 4.59, 0.0], [30.25, 2.01, 10.73, 6.61, 4.2, 0.0], [40.46, 2.56, 8.57, 8.37, 3.76, 0.0], [50.96, 3.05, 6.75, 9.82, 3.47, 0.0], [62.96, 3.55, 4.99, 10.62, 3.6, 0.0], [76.46, 4.03, 3.33, 11.36, 3.44, 0.0], [94.43, 4.52, 1.78, 11.9, 3.38, 0.05], [141.91, 5.0, 0.24, 10.54, -1.77, 0.0], [256.81, 5.51, 0.18, 11.64, 1.14, 0.0]], "hardest_pull_eV_per_Å": 4.86, "at_a_rise_of_Å": 4.91, "as_Al₂F₂O(OH)₂_comes_clear": {"angle_from_the_normal_deg": 70, "kinetic_energy_of_its_sideways_motion_eV": 2.82, "kinetic_energy_of_its_rotation_and_vibration_eV": 2.98, "kinetic_energy_of_the_slab_eV": 2.68, "largest_move_of_an_atom_of_the_slab_Å": 2.38}}, "tests_of_the_method": {"The frozen removal energy in r²SCAN on a shifted 2×2 mesh": {"eV": 8.38, "difference_eV": 0.01, "difference_%": 0.1}}, "structure": {"about": "In Å, with atoms counted from 0.", "cell": [[10.363, 0.0, 0.0], [-0.074, 10.699, 0.0], [0.0, 0.0, 25.8]], "symbols": ["Al", "Al", "O", "O", "O", "Al", "O", "Al", "O", "O", "O", "Al", "O", "O", "O", "Al", "O", "Al", "Al", "Al", "Al", "O", "O", "O", "O", "Al", "O", "O", "O", "Al", "O", "Al", "O", "Al", "Al", "O", "O", "O", "O", "Al", "O", "O", "Al", "O", "H", "H", "O", "H", "H", "O", "H", "H", "Al", "Al", "O", "O", "O", "O", "O", "Al", "O", "Al", "Al", "O", "O", "Al", "O", "Al", "Al", "Al", "O", "Al", "O", "O", "Al", "O", "O", "Al", "Al", "O", "Al", "O", "Al", "Al", "Al", "Al", "Al", "O", "O", "O", "O", "O", "O", "O", "H", "O", "O", "O", "O", "O", "H", "O", "O", "H", "O", "O", "H", "H", "H", "F", "H", "F", "H", "H", "H"], "positions": [[1.776, 5.05, 4.104], [1.059, 2.227, 4.485], [7.309, 9.059, 3.923], [9.895, 2.857, 3.856], [2.843, 6.349, 4.106], [8.641, 10.293, 4.097], [2.407, 3.369, 4.13], [9.449, 4.684, 4.081], [7.394, 1.112, 4.008], [9.609, 8.793, 4.656], [0.419, 4.942, 5.326], [3.141, 7.388, 5.432], [5.21, 2.731, 4.013], [3.776, 9.044, 5.201], [1.708, 0.529, 4.281], [8.071, 7.672, 4.858], [9.387, 0.712, 5.424], [8.473, 2.212, 4.85], [3.864, 3.176, 5.336], [5.698, 9.097, 4.78], [2.936, 10.63, 5.5], [1.593, 7.613, 6.329], [4.031, 1.361, 5.509], [7.882, 4.029, 4.639], [8.667, 6.339, 3.703], [10.305, 8.272, 6.16], [9.011, 7.104, 6.36], [6.329, 7.542, 5.528], [4.096, 6.629, 6.674], [0.954, 4.024, 6.782], [0.801, 2.328, 6.245], [0.226, 0.58, 6.739], [2.728, 4.054, 6.619], [5.694, 1.061, 4.626], [6.879, 4.149, 6.114], [1.936, 10.629, 6.955], [9.971, 9.604, 7.252], [5.972, 10.427, 5.972], [5.134, 4.168, 6.174], [5.875, 6.843, 7.183], [7.274, 5.504, 7.122], [7.605, 2.534, 6.503], [4.009, 4.947, 7.604], [0.467, 5.129, 2.828], [0.559, 4.656, 2.0], [9.216, 6.821, 3.071], [5.081, 10.394, 3.52], [5.632, 10.403, 2.731], [5.85, 3.325, 3.611], [9.748, 10.666, 2.761], [9.607, 0.713, 2.198], [1.074, 0.032, 3.696], [8.947, 5.972, 7.765], [1.744, 7.237, 8.068], [10.008, 4.478, 7.885], [5.206, 5.776, 8.664], [2.447, 5.713, 8.531], [9.807, 1.333, 8.254], [0.037, 7.086, 8.529], [6.015, 10.042, 7.667], [4.248, 3.196, 8.408], [10.208, 4.3, 9.681], [2.707, 10.329, 8.513], [8.669, 5.609, 9.677], [2.351, 8.637, 8.994], [9.105, 9.941, 8.776], [6.204, 8.34, 8.225], [8.027, 1.777, 8.049], [6.185, 2.742, 10.642], [0.603, 1.646, 9.833], [4.517, 10.479, 8.568], [4.937, 5.663, 10.4], [2.242, 11.787, 9.365], [6.958, 2.559, 9.13], [3.228, 2.693, 9.781], [3.621, 4.266, 10.68], [8.554, 8.494, 9.729], [6.796, 8.362, 9.935], [2.63, 8.333, 10.818], [7.611, 0.019, 8.274], [8.786, 2.696, 12.034], [-0.724, 2.803, 10.522], [2.301, 5.322, 10.254], [4.729, 0.033, 10.36], [6.922, 10.77, 12.167], [9.843, 7.092, 10.264], [7.588, 5.636, 11.143], [1.355, 12.196, 11.666], [10.979, 5.584, 10.692], [3.393, 6.724, 10.838], [3.435, -0.817, 11.085], [7.262, 1.811, 11.828], [8.436, 4.435, 12.361], [8.834, 6.899, 11.864], [1.965, 11.436, 11.738], [1.469, 3.355, 9.541], [9.81, 2.009, 13.256], [4.685, 1.769, 10.659], [6.213, 4.463, 11.056], [6.318, 6.929, 10.844], [5.186, 2.925, 8.395], [10.122, 10.633, 10.124], [0.795, 8.225, 11.141], [0.023, 10.001, 10.813], [6.228, 9.923, 10.742], [13.167, 8.231, 12.972], [8.516, 7.728, 12.248], [0.658, 8.064, 12.087], [13.695, 7.432, 13.119], [5.8, -0.073, 13.327], [13.765, 8.993, 13.08], [8.342, 9.992, 12.626], [0.742, 12.29, 12.452], [9.51, 1.316, 13.85], [9.167, 4.926, 12.766]], "held_atoms": [0, 1, 2, 3, 4, 5, 6, 7, 8, 9, 10, 11, 12, 13, 14, 15, 16, 17, 18, 19, 20, 21, 22, 23, 24, 25, 26, 27, 28, 29, 30, 31, 32, 33, 34, 35, 36, 37, 38, 39, 40, 41, 42, 43, 44, 45, 46, 47, 48, 49, 50, 51], "kicked_atoms": [84, 109, 111], "direction_of_the_kick": [0, 0, 1], "moves_of_over_0.2_Å_by_the_end_of_the_trial_at_18.77_eV": {"O 60": [-0.04, 0.13, 0.16], "Al 62": [-0.08, 0.22, 0.08], "O 64": [-0.23, 0.22, -0.03], "Al 68": [-0.41, 0.48, -0.84], "Al 69": [-0.31, 0.03, -0.04], "O 70": [-0.1, 0.24, -0.01], "Al 71": [-0.08, 0.21, 0.01], "O 72": [-0.25, 0.2, 0.06], "O 73": [0.18, 0.13, -0.13], "Al 74": [-0.21, 0.2, 0.4], "O 75": [-0.01, 0.2, 0.15], "Al 77": [-0.12, 0.2, 0.02], "Al 78": [-0.18, 0.2, -0.12], "Al 80": [1.95, 1.9, 4.42], "O 81": [0.21, 0.02, 0.21], "Al 84": [2.74, 6.75, 6.02], "Al 86": [-0.2, 0.19, -0.13], "O 87": [0.48, 1.1, 0.15], "O 88": [-0.08, 0.1, 0.17], "O 89": [-0.07, 0.19, -0.12], "O 91": [3.48, 3.68, 6.15], "O 92": [1.45, 0.41, 2.52], "O 93": [-0.17, -0.27, 0.1], "H 94": [0.03, 2.18, 0.98], "O 95": [0.09, 0.37, 0.07], "O 96": [2.32, 1.67, 2.78], "O 97": [-0.02, 0.18, -0.14], "O 99": [-0.12, 0.19, -0.03], "H 100": [-1.2, -0.37, -0.38], "O 101": [-0.23, 0.11, 0.23], "H 103": [-0.12, 0.1, 0.17], "O 104": [-0.19, 0.02, -0.09], "O 105": [-0.37, 0.04, 0.12], "H 106": [0.2, -0.62, 0.55], "H 107": [0.21, 0.01, 0.1], "H 108": [-0.36, 0.04, -0.14], "F 109": [3.98, 8.21, 3.95], "H 110": [-0.37, 0.04, -0.17], "F 111": [0.82, 7.44, 7.06], "H 112": [0.08, 0.98, -0.74], "H 113": [3.33, 2.34, 2.85], "H 114": [0.07, -0.76, 1.86]}}, "run_times": ["r²SCAN relaxation in VASP (115 atoms): 770 s on 32 vCPUs (AMD EPYC).", "single point in VASP (r²SCAN), 5 runs (106 to 115 atoms): 48 to 441 s each on 32 vCPUs (AMD EPYC, Intel Xeon).", "single points of a free atom or molecule in VASP, in several spin states (r²SCAN), 2 runs (3 to 9 atoms): 91 to 148 s each on 16 vCPUs (AMD EPYC).", "a leg of a r²SCAN trajectory in VASP, 5 runs (115 atoms): 2,594 to 4,585 s each on 32 vCPUs (AMD EPYC, Intel Xeon).", "single points in VASP (r²SCAN, r²SCAN+rVV10, PBEsol, RPBE), 2 runs (112 to 115 atoms): 93 to 348 s each on 32 vCPUs (AMD EPYC).", "single points of a free atom or molecule in VASP, in several spin states (r²SCAN, r²SCAN+rVV10, PBEsol, RPBE) (3 atoms): 62 s on 16 vCPUs (AMD EPYC).", "r²SCAN single point in VASP, with Bader's charges by critic2 (115 atoms): 89 s on 32 vCPUs (AMD EPYC).", "single points in VASP (r²SCAN, HSE06), 2 runs (112 to 115 atoms): 333 to 942 s each on 32 vCPUs (AMD EPYC).", "single points of a free atom or molecule in VASP, in several spin states (r²SCAN, HSE06) (3 atoms): 63 s on 16 vCPUs (AMD EPYC)."]}